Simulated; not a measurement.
{"formula": "Sr2CaS3", "space_group": "P-3m1", "property": "spin–orbit splittings at the band edges", "method": {"name": "r²SCAN with spin–orbit coupling", "program": "dft", "known_error": "In our tests on 11 semiconductors with no atom heavier than tellurium, r²SCAN's split-off energies were typically 5% under the measured ones (in Carrier and Wei, arXiv:cond-mat/0403409), while its gaps are usually too narrow, and its spin splittings have had only one test against measurement (Sakano et al., arXiv:1205.3005)."}, "notes": ["The bands, and so the gap, were made self-consistent with spin–orbit coupling, with no atom moved.", "The crystal has an inversion, which with time reversal keeps every level twofold, so no band's spins are split.", "The remaining notes are on the crystal's structure and ground state.", "The gap in r²SCAN+rVV10 is typically 20 to 30% too narrow, by our tests."], "values": {"r²SCAN_gap_without_the_coupling_eV": 2.83, "r²SCAN_gap_with_the_coupling_eV": 2.8, "valence_top_at": "Γ", "conduction_bottom_at": "M", "valence_split_off_energy_eV": 0.1, "valence_spin_splitting_meV": 0, "valence_spin_splitting_coefficient_α_eV_Å": 0, "conduction_spin_splitting_meV": 0, "conduction_spin_splitting_coefficient_α_eV_Å": 0}, "structure": {"cell": {"a": 4.173, "c": 10.232}, "sites": [["Sr", "2d", "1/3", "2/3", 0.3278], ["Ca", "1a", 0, 0, 0], ["S", "1b", 0, 0, 0.5], ["S", "2d", "1/3", "2/3", 0.845]], "relaxed_in": "r²SCAN+rVV10", "starting_structure": "a calculated one from the Open Quantum Materials Database"}, "ground_state": {"method": "r²SCAN+rVV10", "program": "dft", "energy_above_hull_meV_per_atom": 12, "magnetic_order": "none"}, "notes_on_the_results": {"notes": ["Without the coupling, the valence edge at Γ has three levels within 21 meV. With it, the second pair of levels there lies 16 meV lower than the first, and the third 109 meV lower. That fits one threefold level which the crystal field has split, with a split-off energy of 100 meV, though the levels' orbitals weren't examined.", "Without the coupling, the conduction edge isn't a threefold level that lies clear of the other bands, so it gets no split-off energy."]}, "run_times": {"this_property": ["r²SCAN single point, 2 runs (6 atoms): 5 s (72 k-points) and 6 s (243 k-points) on 4 vCPUs (AMD EPYC).", "r²SCAN single point with band energies, 2 runs (6 atoms, 72 k-points): 6 s (bands at 11 k-points) and 8 s (bands at 58 k-points) on 4 vCPUs (AMD EPYC).", "r²SCAN+SOC single point with band energies (6 atoms, 72 k-points, with a search for the band edges over many further k-points): 6 s on 16 vCPUs (AMD EPYC).", "Together these used 3.3 vCPU-minutes."]}}